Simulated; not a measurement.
{"material": "Ca(001) on W₂C(111) (ζ-Fe₂N structure)", "family": "metal films on conducting carbides and nitrides", "design": {"metal": "Ca(001)", "substrate": "W2C(111)"}, "interface": "Ca(001) on W₂C(111) (ζ-Fe₂N structure)", "metal_structure": "fcc", "model": "A clean film on a clean face, at 0 K. It is strained to a common cell with at least six of its atoms to a layer, and never to a smaller one or a multiple of that, even where the two lattices match, so it usually meets the face at many different sites. The work of adhesion is the work to part them, or twice the metal's surface energy if that is less. The contact angle follows from it by the Young–Dupré equation.", "method": "r²SCAN+rVV10 with PAW at 450 eV, in the DFT code. The learned potential PET-MAD searched for the face's reconstruction and the film's placing, and DFT relaxed the lowest that it found, with the ceramic's lower half held and the film's outer layers rigid. There is no dipole correction. Each material's crystal and surface energy, and an insulator's band edges, were calculated once beforehand, and aren't among this design's timed runs.", "check_against_measurements": {"summary": "The work of adhesion was compared with published wetting, mostly read at second hand (Samsonov 1980, Xiao 1996, Nicholas 1998, Frage 2002, and others). Nearly all is of liquid drops, whose works were divided by 0.78, the median ratio of the liquids' measured tensions to the calculated surface energies. Only six pairs on these crystals were scored, too few for a verdict. Changes between Ag, Cu, Co and Ni on TiN were 0.89 J/m² off, against 1.68 for predicting none. The one change of substrate was 2.7 J/m² off, against a single doubtful angle for Co on ZrN, so the least change is supported only for a change of metal. On TiN and TiC, Ag, Cu, Co and Sn came out 0.5 to 1.2 J/m² too high. Pairs that reacted in the laboratory or were disputed were left out, though some are allowed here, such as Co on TiC. The angle was not scored, and the height is unchecked. Those six are all on the rock salt structure. Two that were found later, Cu on Mo₂C and Ag on Ti₂SnC, were missed by 0.1 and 0.2 J/m². The second was calculated to wet fully, so its value is just twice silver's surface energy. The other structures are unchecked, as are films of Sb, Bi and compounds.", "properties": {"work of adhesion": {"bar": "missed, with an error in a change of 1.30 J/m² where at most 0.45 was allowed, on 4 independent changes where 8 were needed", "least_change_taken_as_resolved": "1.5 J/m²"}}}, "caution": "Some of these results are doubtful; see the notes after them.", "work_of_adhesion_J_per_m2": 1.1, "work_to_part_J_per_m2": 2.37, "work_to_part_before_sides_relax_J_per_m2": 2.82, "work_to_part_by_PET_MAD_J_per_m2": 2.1, "given_back_as_sides_relax_J_per_m2": {"film": 0.33, "ceramic": 0.12}, "contact_angle_degrees": 0, "metal_surface_energy_J_per_m2": 0.55, "ceramic_surface_energy_mean_of_both_faces_J_per_m2": 3.06, "first_layer_above_highest_ceramic_atom_angstrom": 1.65, "first_layer_to_nearest_ceramic_atom": {"Ca–W": {"least_angstrom": 2.92, "mean_angstrom": 3.11, "film_atoms": 10, "film_atoms_near_the_least": 9, "near_means_within_angstrom": 0.35}, "Ca–C": {"least_angstrom": 2.38, "mean_angstrom": 2.68, "film_atoms": 10, "film_atoms_near_the_least": 8, "near_means_within_angstrom": 0.35}}, "in_the_top_angstrom_of_a_cell_of_the_bare_face": "3 W and 3 C", "area_angstrom2": 147.2, "film_principal_strains": [0.0035, -0.047], "angle_as_laid_between_film_shortest_in_plane_bond_and_face_shortest_repeat_degrees": 21.4, "k_mesh": [3, 2, 1], "crystals": ["W₂C is indexed in Pbcn, with a = 4.710 Å, b = 6.064 Å, c = 5.195 Å, as DFT relaxed it. It started from the Materials Project's entry mp-2034, which PET-MAD relaxed first."], "structure_relaxed_by_PET_MAD": {"cell_angstrom": [[-3.164, 6.997, 0.0], [-17.874, -6.997, 0.0], [0.0, 0.0, 29.819]], "elements": ["W", "W", "W", "W", "W", "W", "C", "C", "C", "C", "C", "C", "W", "W", "W", "W", "W", "W", "C", "C", "C", "C", "C", "C", "W", "W", "W", "W", "W", "W", "W", "W", "W", "W", "W", "W", "W", "W", "W", "W", "W", "W", "C", "C", "C", "C", "C", "C", "W", "W", "W", "W", "W", "W", "C", "C", "C", "C", "C", "C", "W", "W", "W", "W", "W", "W", "W", "W", "W", "W", "W", "W", "W", "W", "W", "W", "W", "W", "C", "C", "C", "C", "C", "C", "W", "W", "W", "W", "W", "W", "C", "C", "C", "C", "C", "C", "W", "W", "W", "W", "W", "W", "W", "W", "W", "W", "W", "W", "Ca", "Ca", "Ca", "Ca", "Ca", "Ca", "Ca", "Ca", "Ca", "Ca", "Ca", "Ca", "Ca", "Ca", "Ca", "Ca", "Ca", "Ca", "Ca", "Ca", "Ca", "Ca", "Ca", "Ca", "Ca", "Ca", "Ca", "Ca", "Ca", "Ca", "Ca", "Ca", "Ca", "Ca", "Ca", "Ca", "Ca", "Ca", "Ca", "Ca"], "positions_angstrom": [[-10.526, -0.291, 5.623], [-3.513, -0.291, 5.623], [-17.538, -0.291, 5.623], [-8.219, -2.286, 5.773], [-4.371, 4.711, 5.773], [-15.232, -2.286, 5.773], [-11.822, 1.266, 5.622], [-4.809, 1.266, 5.622], [-15.67, -5.731, 5.622], [-10.298, -2.426, 5.5], [-6.449, 4.571, 5.5], [-17.311, -2.426, 5.5], [-12.291, -2.539, 6.158], [-8.442, 4.457, 6.158], [-19.304, -2.539, 6.158], [-13.206, 2.601, 6.373], [-6.193, 2.601, 6.373], [-17.055, -4.396, 6.373], [-6.747, -0.995, 6.308], [-2.898, 6.001, 6.308], [-13.76, -0.995, 6.308], [-8.292, 2.38, 6.342], [-1.279, 2.38, 6.342], [-12.141, -4.617, 6.342], [-10.363, 2.369, 6.717], [-3.351, 2.369, 6.717], [-14.212, -4.628, 6.717], [-8.231, 0.372, 6.924], [-1.218, 0.372, 6.924], [-15.243, 0.372, 6.924], [-12.348, 0.063, 7.44], [-5.336, 0.063, 7.44], [-19.361, 0.063, 7.44], [-10.055, -1.857, 7.73], [-6.206, 5.139, 7.73], [-17.068, -1.857, 7.73], [-7.23, -2.066, 8.267], [-3.382, 4.931, 8.267], [-14.243, -2.066, 8.267], [-12.014, -3.974, 8.517], [-8.165, 3.022, 8.517], [-19.026, -3.974, 8.517], [-10.246, 2.855, 8.732], [-3.234, 2.855, 8.732], [-14.095, -4.141, 8.732], [-8.666, -0.592, 8.719], [-1.654, -0.592, 8.719], [-15.679, -0.592, 8.719], [-12.328, 2.727, 8.983], [-5.315, 2.727, 8.983], [-16.177, -4.27, 8.983], [-10.08, 0.824, 9.302], [-3.067, 0.824, 9.302], [-17.092, 0.824, 9.302], [-10.584, -2.795, 9.532], [-6.735, 4.201, 9.532], [-17.597, -2.795, 9.532], [-12.166, 0.703, 9.532], [-5.153, 0.703, 9.532], [-19.178, 0.703, 9.532], [-14.252, 0.571, 9.735], [-7.238, 0.56, 9.759], [-18.106, -6.425, 9.766], [-12.049, -1.354, 10.019], [-5.042, -1.364, 10.025], [-19.068, -1.357, 10.008], [-9.112, -1.674, 10.516], [-5.261, 5.318, 10.52], [-16.117, -1.672, 10.508], [-10.05, 3.482, 10.752], [-3.072, 3.475, 10.729], [-13.926, -3.507, 10.729], [-11.098, -3.821, 11.229], [-7.276, 3.174, 11.252], [-18.091, -3.836, 11.236], [-11.977, 1.261, 11.597], [-4.949, 1.223, 11.627], [-15.842, -5.737, 11.605], [-14.086, 1.085, 11.745], [-7.076, 1.06, 11.761], [-17.928, -5.907, 11.832], [-10.892, -3.083, 13.5], [-7.04, 3.83, 13.479], [-17.879, -3.118, 13.367], [-9.208, 0.922, 12.037], [-2.169, 0.923, 12.018], [-16.209, 0.945, 12.004], [-6.893, -1.038, 12.286], [-3.042, 5.988, 12.165], [-13.904, -0.993, 12.177], [-10.568, 2.383, 12.64], [-3.541, 2.402, 12.599], [-14.436, -4.598, 12.602], [-8.993, -1.068, 12.625], [-5.112, 5.933, 12.678], [-15.982, -1.008, 12.694], [-11.106, -1.236, 12.573], [-4.032, -1.272, 12.578], [-18.089, -1.221, 12.515], [-8.888, -3.16, 12.852], [-5.024, 3.836, 12.916], [-15.856, -3.081, 12.897], [-9.124, 3.669, 13.376], [-2.078, 3.746, 13.237], [-12.979, -3.295, 13.254], [-14.045, 1.864, 13.6], [-7.01, 1.753, 13.618], [-17.94, -5.111, 13.731], [-32.772, -3.346, 15.974], [-29.804, -1.143, 15.121], [-26.606, -0.595, 15.403], [-24.358, 1.784, 15.037], [-38.804, -2.323, 15.615], [-35.53, -0.744, 15.208], [-32.169, 1.609, 15.011], [-27.824, 3.408, 15.985], [-25.02, 5.895, 15.12], [-39.123, 1.516, 14.905], [-36.164, -2.548, 18.602], [-32.492, -0.898, 18.689], [-28.956, 0.554, 18.56], [-25.335, 2.054, 18.704], [-22.953, 5.412, 18.493], [-34.55, -6.046, 18.562], [-30.917, -4.524, 18.785], [-27.486, -2.998, 18.502], [-23.789, -1.383, 18.705], [-21.305, 1.756, 17.657], [-33.535, -3.417, 21.545], [-29.96, -2.018, 21.545], [-26.385, -0.619, 21.545], [-22.81, 0.781, 21.545], [-37.109, -4.817, 21.545], [-35.116, 0.081, 21.545], [-31.542, 1.48, 21.545], [-27.967, 2.88, 21.545], [-24.392, 4.279, 21.545], [-38.691, -1.318, 21.545], [-36.113, -2.368, 24.319], [-32.538, -0.968, 24.319], [-28.963, 0.431, 24.319], [-25.389, 1.83, 24.319], [-21.814, 3.23, 24.319], [-34.531, -5.866, 24.319], [-30.956, -4.467, 24.319], [-27.382, -3.068, 24.319], [-23.807, -1.668, 24.319], [-20.232, -0.269, 24.319]]}, "structure_relaxed_by_DFT": {"cell_angstrom": [[-3.164, 6.997, 0.0], [-17.874, -6.997, 0.0], [0.0, 0.0, 29.819]], "elements": ["W", "W", "W", "W", "W", "W", "C", "C", "C", "C", "C", "C", "W", "W", "W", "W", "W", "W", "C", "C", "C", "C", "C", "C", "W", "W", "W", "W", "W", "W", "W", "W", "W", "W", "W", "W", "W", "W", "W", "W", "W", "W", "C", "C", "C", "C", "C", "C", "W", "W", "W", "W", "W", "W", "C", "C", "C", "C", "C", "C", "W", "W", "W", "W", "W", "W", "W", "W", "W", "W", "W", "W", "W", "W", "W", "W", "W", "W", "C", "C", "C", "C", "C", "C", "W", "W", "W", "W", "W", "W", "C", "C", "C", "C", "C", "C", "W", "W", "W", "W", "W", "W", "W", "W", "W", "W", "W", "W", "Ca", "Ca", "Ca", "Ca", "Ca", "Ca", "Ca", "Ca", "Ca", "Ca", "Ca", "Ca", "Ca", "Ca", "Ca", "Ca", "Ca", "Ca", "Ca", "Ca", "Ca", "Ca", "Ca", "Ca", "Ca", "Ca", "Ca", "Ca", "Ca", "Ca", "Ca", "Ca", "Ca", "Ca", "Ca", "Ca", "Ca", "Ca", "Ca", "Ca"], "positions_angstrom": [[-10.526, -0.291, 5.623], [-3.513, -0.291, 5.623], [-17.538, -0.291, 5.623], [-8.219, -2.286, 5.773], [-4.371, 4.711, 5.773], [-15.232, -2.286, 5.773], [-11.822, 1.266, 5.622], [-4.809, 1.266, 5.622], [-15.67, -5.731, 5.622], [-10.298, -2.426, 5.5], [-6.449, 4.571, 5.5], [-17.311, -2.426, 5.5], [-12.291, -2.539, 6.158], [-8.442, 4.457, 6.158], [-19.304, -2.539, 6.158], [-13.206, 2.601, 6.373], [-6.193, 2.601, 6.373], [-17.055, -4.396, 6.373], [-6.747, -0.995, 6.308], [-2.898, 6.001, 6.308], [-13.76, -0.995, 6.308], [-8.292, 2.38, 6.342], [-1.279, 2.38, 6.342], [-12.141, -4.617, 6.342], [-10.363, 2.369, 6.717], [-3.351, 2.369, 6.717], [-14.212, -4.628, 6.717], [-8.231, 0.372, 6.924], [-1.218, 0.372, 6.924], [-15.243, 0.372, 6.924], [-12.348, 0.063, 7.44], [-5.336, 0.063, 7.44], [-19.361, 0.063, 7.44], [-10.055, -1.857, 7.73], [-6.206, 5.139, 7.73], [-17.068, -1.857, 7.73], [-7.23, -2.066, 8.267], [-3.382, 4.931, 8.267], [-14.243, -2.066, 8.267], [-12.014, -3.974, 8.517], [-8.165, 3.022, 8.517], [-19.026, -3.974, 8.517], [-10.246, 2.855, 8.732], [-3.234, 2.855, 8.732], [-14.095, -4.141, 8.732], [-8.666, -0.592, 8.719], [-1.654, -0.592, 8.719], [-15.679, -0.592, 8.719], [-12.328, 2.727, 8.983], [-5.315, 2.727, 8.983], [-16.177, -4.27, 8.983], [-10.08, 0.824, 9.302], [-3.067, 0.824, 9.302], [-17.092, 0.824, 9.302], [-10.584, -2.795, 9.532], [-6.735, 4.201, 9.532], [-17.597, -2.795, 9.532], [-12.166, 0.703, 9.532], [-5.153, 0.703, 9.532], [-19.178, 0.703, 9.532], [-14.254, 0.578, 9.722], [-7.237, 0.571, 9.734], [-18.108, -6.412, 9.748], [-12.052, -1.354, 10.063], [-5.032, -1.365, 10.062], [-19.058, -1.352, 10.054], [-9.108, -1.669, 10.496], [-5.239, 5.307, 10.498], [-16.109, -1.667, 10.496], [-10.041, 3.52, 10.744], [-3.063, 3.515, 10.73], [-13.931, -3.472, 10.725], [-11.092, -3.79, 11.25], [-7.252, 3.178, 11.265], [-18.08, -3.801, 11.253], [-12.001, 1.296, 11.575], [-4.976, 1.249, 11.61], [-15.863, -5.7, 11.582], [-14.097, 1.13, 11.74], [-7.088, 1.082, 11.73], [-17.941, -5.871, 11.814], [-10.911, -3.046, 13.55], [-7.071, 3.823, 13.495], [-17.93, -3.08, 13.385], [-9.21, 0.967, 12.014], [-2.178, 0.954, 12.004], [-16.209, 0.986, 11.992], [-6.921, -1.005, 12.268], [-3.047, 6.031, 12.154], [-13.92, -0.943, 12.17], [-10.574, 2.416, 12.651], [-3.551, 2.428, 12.618], [-14.444, -4.564, 12.624], [-9.025, -1.031, 12.555], [-5.147, 5.961, 12.593], [-16.011, -0.979, 12.618], [-11.138, -1.181, 12.628], [-4.066, -1.236, 12.626], [-18.124, -1.16, 12.57], [-8.917, -3.149, 12.834], [-5.055, 3.853, 12.895], [-15.887, -3.064, 12.883], [-9.142, 3.724, 13.336], [-2.122, 3.811, 13.221], [-12.99, -3.242, 13.212], [-14.019, 1.918, 13.597], [-6.968, 1.752, 13.599], [-17.904, -5.062, 13.681], [-32.776, -3.25, 15.968], [-29.823, -1.096, 15.054], [-26.601, -0.621, 15.442], [-24.401, 1.825, 15.047], [-38.891, -2.334, 15.639], [-35.634, -0.736, 15.179], [-32.145, 1.609, 15.016], [-27.862, 3.433, 15.98], [-25.117, 5.984, 15.072], [-39.178, 1.521, 14.913], [-36.139, -2.543, 18.527], [-32.463, -0.922, 18.633], [-28.993, 0.591, 18.44], [-25.4, 1.998, 18.65], [-23.063, 5.521, 18.455], [-34.568, -6.068, 18.471], [-30.961, -4.641, 18.634], [-27.591, -3.0, 18.422], [-23.844, -1.408, 18.657], [-21.383, 1.835, 17.783], [-33.555, -3.455, 21.449], [-29.98, -2.056, 21.449], [-26.405, -0.656, 21.449], [-22.83, 0.743, 21.449], [-37.13, -4.854, 21.449], [-35.137, 0.043, 21.449], [-31.562, 1.443, 21.449], [-27.987, 2.842, 21.449], [-24.412, 4.241, 21.449], [-38.712, -1.356, 21.449], [-36.133, -2.406, 24.223], [-32.559, -1.006, 24.223], [-28.984, 0.393, 24.223], [-25.409, 1.792, 24.223], [-21.834, 3.192, 24.223], [-34.551, -5.904, 24.223], [-30.977, -4.505, 24.223], [-27.402, -3.105, 24.223], [-23.827, -1.706, 24.223], [-20.252, -0.307, 24.223]]}, "work_of_adhesion_is_capped": "The calculated work to part is larger than the metal's own work of cohesion, so the work of adhesion is the latter. The work to part is the interface's, and a margin of under about 0.1 J/m² doesn't settle which would break first.", "notes_on_the_results": {"warnings": ["The first layer's atoms have moved sideways against one another by 1.3 Å in rms, so that layer has turned or rearranged under the rest of the film, and the results are for that structure. In PET-MAD this placing takes 2.10 J/m² to part, against a median of 2.09 for all 16."]}, "run_times": ["search of a film's placings with PET-MAD (148 atoms): 141 s on 16 vCPUs (AMD EPYC).", "r²SCAN+rVV10 relaxation of a slab, 5 runs (40 to 148 atoms): 22 to 833 s each on 16 vCPUs (AMD EPYC)."]}